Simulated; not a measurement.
{"material": "amorphous Y₀.₈Zr₀.₂O₁.₆ on Si", "family": "amorphous insulators on silicon, germanium and other cubic channels", "design": {"channel": "Si", "host": "Y", "guest": "Zr", "share": 0.2, "nitrogen": 0}, "what": "one periodic stack of amorphous Y₀.₈Zr₀.₂O₁.₆ and Si(001), with two interfaces", "formula": "Y32Zr8O80Si88", "method": "A stack is periodic, with two abrupt interfaces on Si(001), and has no native oxide, interlayer, hydrogen or fixed charge. The insulator has just enough extra anions to take the electrons of the faces' cut bonds. The insulator was melted and quenched between the faces by the learned potential PET-MAD, with every mass set to 25 u, under restraints that keep the channel whole, its back bonds free of anions, the anions apart and the film unpolarised. Then r²SCAN relaxed it for up to about eight steps at one k-point, with the channel's inner planes held, and lined up the two sides by the potentials at their atoms. The insulator's edges are medians over 6 cells of the glass alone, which PET-MAD quenched and r²SCAN relaxed. They are from PBE0 with 1/ε∞ of exact exchange, in one snapshot of PET-MAD's zero-point and 300 K vibrations. The channel's edges are HSE06's at r²SCAN's lattice, with the valence edge raised as spin–orbit coupling raises r²SCAN's. The code is our DFT code, but for the channel's lattice and spin–orbit shift and the glass's ε∞, which are VASP's.", "check_against_measurements": {"summary": "This method failed its check, against internal photoemission from one group on 12 channels and photoemission from seven groups on silicon. Between channels, a change in the insulator's conduction edge over the channel's valence edge was 0.68 eV off (root mean square), where 0.5 was allowed and predicting no change gives 0.70. A change of insulator was 0.69 eV off for electrons, against 0.64, and 0.87 for holes, against 0.92. Without silica, both were about twice as far off as predicting no change. Against internal photoemission, the conduction edges of insulators other than silica lay 0.5 eV too low on silicon, on average, and 0.5 eV too high on germanium. Barriers for holes were 0.7 eV too high on average, and Al₂O₃'s and HfO₂'s on silicon 0.9 to 2.3 eV too high. Nine of the alloy channels weren't compared, SiGe among them. The channel's gap, which the barrier for electrons subtracts, is unchecked, as are the density, the permittivity and the bonds.", "properties": {}}, "caveats": ["The potential feels no long-range field, and it sets where the ions near the interface end up, and so the interface's dipole. Melting eight pairs again in r²SCAN moved their mean barriers by up to 0.7 eV, and the standard errors leave that out.", "A stack has a gap if r²SCAN gives it over 0.3 eV at its one k-point. The others are averaged in, and the mean is unsound if they are the majority.", "By our own rule, a cell is partly crystallised if its cations' strongest Bragg peak is over half a perfect crystal's. Glassy ones have 0.15 to 0.4 of it, and some lie between.", "The hybrid's gaps of these glasses can miss those of real films by about 2 eV either way. Silica's is 9.9 eV against a measured 8.9 (Afanas'ev and Stesmans, 2000)."], "against_photoemission": "This very pair wasn't compared. In the check's Y₂O₃ on Si, the insulator's conduction edge over the channel's valence edge is 0.13 eV below the median of 2 series of measurements (whose values span 0.4 eV), and the barrier for holes is 0.14 eV below the median of 2 series of measurements (whose values span 0.8 eV). This design may miss by another amount.", "this_stack": {"electron_barrier_ev": 1.491, "hole_barrier_ev": 2.997, "r2scan_gap_at_one_k_point_ev": 1.244}, "mean_of_all_stacks": {"electron_barrier_ev": 1.577, "hole_barrier_ev": 2.912, "percent_with_a_gap": 100.0}, "partly_crystallised": false, "strongest_bragg_peak_of_the_cations": 0.499, "mean_atom_of_the_channel_faces": {"bonds_to_insulator_anions": 2.0, "bonds_to_insulator_cations": 0.0, "bonds_along_the_face": 0.0, "share_with_under_four_bonds": 0.0}, "largest_force_left_ev_angstrom": 0.073, "quench_ps": 13.8, "structure_from_learned_potential": {"lattice_angstrom": [[10.88, 0.0, 0.0], [0.0, 10.88, 0.0], [0.0, 0.0, 30.161]], "sites_fractional": [["Si", 0.0287, 0.0159, 0.4531], ["Si", 0.2332, 0.2305, 0.4553], ["Si", 0.9635, 0.4966, 0.4549], ["Si", 0.2687, 0.7682, 0.4507], ["Si", 0.4669, 0.9826, 0.4523], ["Si", 0.788, 0.2603, 0.4486], ["Si", 0.5373, 0.5014, 0.4509], ["Si", 0.7204, 0.7297, 0.4482], ["Si", 0.1243, 0.3848, 0.4138], ["Si", 0.37, 0.1278, 0.4065], ["Si", 0.129, 0.8742, 0.4057], ["Si", 0.3832, 0.6202, 0.4101], ["Si", 0.6372, 0.3648, 0.4041], ["Si", 0.8892, 0.1191, 0.4047], ["Si", 0.6137, 0.8764, 0.4069], ["Si", 0.8684, 0.6285, 0.404], ["Si", 0.0077, 0.2562, 0.3622], ["Si", 0.25, 0.001, 0.3602], ["Si", 0.0001, 0.7515, 0.3612], ["Si", 0.2508, 0.5005, 0.3644], ["Si", 0.5, 0.2483, 0.3613], ["Si", 0.7494, 0.9993, 0.3625], ["Si", 0.4971, 0.7473, 0.3609], ["Si", 0.7503, 0.4991, 0.359], ["Si", 0.125, 0.125, 0.3156], ["Si", 0.375, 0.375, 0.3156], ["Si", 0.125, 0.625, 0.3156], ["Si", 0.375, 0.875, 0.3156], ["Si", 0.625, 0.125, 0.3156], ["Si", 0.875, 0.375, 0.3156], ["Si", 0.625, 0.625, 0.3156], ["Si", 0.875, 0.875, 0.3156], ["Si", 0.0, 0.0, 0.2705], ["Si", 0.25, 0.25, 0.2705], ["Si", 0.0, 0.5, 0.2705], ["Si", 0.25, 0.75, 0.2705], ["Si", 0.5, 0.0, 0.2705], ["Si", 0.75, 0.25, 0.2705], ["Si", 0.5, 0.5, 0.2705], ["Si", 0.75, 0.75, 0.2705], ["Si", 0.125, 0.375, 0.2254], ["Si", 0.375, 0.125, 0.2254], ["Si", 0.125, 0.875, 0.2254], ["Si", 0.375, 0.625, 0.2254], ["Si", 0.625, 0.375, 0.2254], ["Si", 0.875, 0.125, 0.2254], ["Si", 0.625, 0.875, 0.2254], ["Si", 0.875, 0.625, 0.2254], ["Si", 0.0, 0.25, 0.1804], ["Si", 0.25, 0.0, 0.1804], ["Si", 0.0, 0.75, 0.1804], ["Si", 0.25, 0.5, 0.1804], ["Si", 0.5, 0.25, 0.1804], ["Si", 0.75, 0.0, 0.1804], ["Si", 0.5, 0.75, 0.1804], ["Si", 0.75, 0.5, 0.1804], ["Si", 0.125, 0.125, 0.1353], ["Si", 0.375, 0.375, 0.1353], ["Si", 0.125, 0.625, 0.1353], ["Si", 0.375, 0.875, 0.1353], ["Si", 0.625, 0.125, 0.1353], ["Si", 0.875, 0.375, 0.1353], ["Si", 0.625, 0.625, 0.1353], ["Si", 0.875, 0.875, 0.1353], ["Si", 0.9982, 0.0037, 0.0881], ["Si", 0.2551, 0.2474, 0.0894], ["Si", 0.0054, 0.4952, 0.0904], ["Si", 0.2538, 0.7494, 0.0877], ["Si", 0.4986, 0.0008, 0.0868], ["Si", 0.7516, 0.2483, 0.0889], ["Si", 0.4963, 0.5045, 0.0909], ["Si", 0.747, 0.7541, 0.0919], ["Si", 0.133, 0.3726, 0.0438], ["Si", 0.3818, 0.1339, 0.0394], ["Si", 0.1299, 0.8792, 0.0437], ["Si", 0.3831, 0.6282, 0.0407], ["Si", 0.622, 0.3782, 0.0485], ["Si", 0.878, 0.1338, 0.0392], ["Si", 0.6259, 0.8717, 0.0425], ["Si", 0.8794, 0.6297, 0.0514], ["Si", 0.032, 0.2378, 0.9936], ["Si", 0.2321, 0.0247, 0.9981], ["Si", 0.9812, 0.7666, 0.0044], ["Si", 0.2724, 0.4827, 0.9987], ["Si", 0.4922, 0.2887, 0.9943], ["Si", 0.7671, 0.9826, 0.9985], ["Si", 0.5396, 0.7199, 0.9928], ["Si", 0.745, 0.5138, 0.0093], ["Y", 0.0206, 0.1329, 0.8924], ["Y", 0.2993, 0.9614, 0.7244], ["O", 0.9167, 0.754, 0.7995], ["O", 0.9462, 0.8405, 0.6624], ["O", 0.9783, 0.9664, 0.501], ["O", 0.8193, 0.5896, 0.8961], ["O", 0.2023, 0.5365, 0.9552], ["O", 0.3592, 0.8834, 0.4696], ["O", 0.0138, 0.2962, 0.944], ["O", 0.7328, 0.8075, 0.8586], ["O", 0.392, 0.4743, 0.577], ["Y", 0.9777, 0.7749, 0.7334], ["O", 0.9303, 0.2959, 0.5866], ["Y", 0.8746, 0.4462, 0.7251], ["O", 0.2993, 0.4666, 0.7126], ["O", 0.4924, 0.5582, 0.8833], ["Y", 0.0256, 0.1727, 0.756], ["O", 0.4262, 0.1913, 0.5801], ["O", 0.1845, 0.1378, 0.5807], ["O", 0.2937, 0.412, 0.8572], ["O", 0.7777, 0.2689, 0.8906], ["O", 0.2043, 0.0923, 0.8632], ["Y", 0.2533, 0.6284, 0.5549], ["O", 0.9099, 0.4477, 0.799], ["O", 0.6756, 0.429, 0.8353], ["Y", 0.6098, 0.7593, 0.7373], ["O", 0.7063, 0.1147, 0.5751], ["Y", 0.8439, 0.8147, 0.9167], ["Zr", 0.3105, 0.6639, 0.7342], ["O", 0.8111, 0.252, 0.7516], ["Zr", 0.3407, 0.976, 0.8907], ["Zr", 0.1297, 0.4854, 0.6756], ["Y", 0.6253, 0.1206, 0.8963], ["O", 0.7649, 0.7969, 0.4934], ["O", 0.1557, 0.4488, 0.5489], ["Y", 0.4748, 0.781, 0.6245], ["O", 0.9848, 0.9788, 0.7587], ["O", 0.1992, 0.709, 0.4922], ["Y", 0.5379, 0.7612, 0.8696], ["Zr", 0.8008, 0.2871, 0.8235], ["O", 0.1791, 0.7921, 0.7127], ["O", 0.5128, 0.7665, 0.944], ["O", 0.1862, 0.2805, 0.7852], ["O", 0.7092, 0.925, 0.7556], ["O", 0.0247, 0.3277, 0.6975], ["O", 0.7518, 0.4378, 0.6671], ["Y", 0.4324, 0.4784, 0.6512], ["O", 0.797, 0.6465, 0.7172], ["O", 0.5182, 0.9551, 0.8784], ["O", 0.5105, 0.9602, 0.5936], ["O", 0.8751, 0.8726, 0.9908], ["Zr", 0.8073, 0.9465, 0.6415], ["O", 0.3034, 0.257, 0.5017], ["Y", 0.4902, 0.1011, 0.648], ["O", 0.7536, 0.189, 0.4942], ["Zr", 0.2764, 0.3191, 0.5678], ["Zr", 0.3145, 0.2441, 0.839], ["O", 0.8768, 0.3748, 0.4644], ["O", 0.4084, 0.8134, 0.7546], ["O", 0.8049, 0.6194, 0.579], ["Y", 0.5785, 0.238, 0.5329], ["O", 0.3791, 0.3846, 0.9819], ["O", 0.5357, 0.742, 0.5544], ["O", 0.0683, 0.6926, 0.5779], ["Y", 0.6729, 0.4412, 0.912], ["O", 0.1881, 0.1308, 0.706], ["O", 0.5117, 0.0341, 0.5014], ["O", 0.6436, 0.6071, 0.9841], ["O", 0.3042, 0.5895, 0.7953], ["O", 0.4743, 0.2945, 0.6719], ["O", 0.6877, 0.0888, 0.6706], ["O", 0.5879, 0.5911, 0.6246], ["O", 0.2863, 0.8232, 0.5821], ["O", 0.6759, 0.8058, 0.6555], ["O", 0.1202, 0.1171, 0.9791], ["O", 0.4556, 0.0919, 0.7254], ["Y", 0.7579, 0.2673, 0.6278], ["O", 0.4662, 0.6495, 0.696], ["Y", 0.8467, 0.9408, 0.814], ["O", 0.9366, 0.9596, 0.8829], ["O", 0.9714, 0.5474, 0.6481], ["Y", 0.1237, 0.4789, 0.8041], ["Y", 0.4854, 0.4876, 0.8159], ["O", 0.5734, 0.2701, 0.9497], ["Y", 0.9698, 0.4912, 0.573], ["O", 0.6614, 0.3672, 0.5762], ["Y", 0.3408, 0.2706, 0.7284], ["Y", 0.3367, 0.0086, 0.557], ["Y", 0.7948, 0.6162, 0.825], ["Y", 0.6096, 0.5533, 0.5529], ["O", 0.4423, 0.2929, 0.7918], ["O", 0.6332, 0.6143, 0.4669], ["O", 0.8148, 0.4467, 0.9687], ["Y", 0.8949, 0.1138, 0.5518], ["O", 0.5239, 0.4277, 0.4973], ["O", 0.2937, 0.9696, 0.9538], ["O", 0.9613, 0.5728, 0.5011], ["O", 0.4278, 0.1641, 0.8817], ["O", 0.9968, 0.7065, 0.9552], ["Zr", 0.763, 0.6187, 0.6469], ["Y", 0.1474, 0.7946, 0.6357], ["Y", 0.2808, 0.5994, 0.8909], ["O", 0.7008, 0.1232, 0.8215], ["O", 0.0914, 0.5554, 0.8694], ["Y", 0.6423, 0.9089, 0.5427], ["O", 0.0745, 0.5675, 0.7357], ["O", 0.3496, 0.9355, 0.6581], ["Y", 0.6511, 0.11, 0.7471], ["O", 0.964, 0.1907, 0.8277], ["O", 0.1279, 0.1245, 0.4671], ["O", 0.3262, 0.797, 0.8738], ["O", 0.2138, 0.3534, 0.634], ["O", 0.9202, 0.0923, 0.6301], ["Y", 0.9408, 0.7702, 0.5306], ["O", 0.5989, 0.654, 0.7993], ["Y", 0.0913, 0.1913, 0.643], ["O", 0.8333, 0.9049, 0.5754], ["O", 0.7282, 0.001, 0.9468], ["O", 0.2468, 0.6202, 0.6445], ["Y", 0.9908, 0.5114, 0.9298]]}, "structure_after_r2scan": {"lattice_angstrom": [[10.88, 0.0, 0.0], [0.0, 10.88, 0.0], [0.0, 0.0, 30.161]], "sites_fractional": [["Si", 0.0272, 0.0188, 0.4518], ["Si", 0.2318, 0.2308, 0.4546], ["Si", 0.9612, 0.4968, 0.4542], ["Si", 0.2622, 0.7702, 0.4514], ["Si", 0.4629, 0.9811, 0.4521], ["Si", 0.785, 0.2629, 0.449], ["Si", 0.5344, 0.5008, 0.4505], ["Si", 0.7168, 0.7281, 0.4485], ["Si", 0.1225, 0.3854, 0.4139], ["Si", 0.3692, 0.1285, 0.4062], ["Si", 0.126, 0.8743, 0.4052], ["Si", 0.3794, 0.6204, 0.4113], ["Si", 0.6349, 0.3656, 0.4041], ["Si", 0.8857, 0.1213, 0.4049], ["Si", 0.6113, 0.8755, 0.4074], ["Si", 0.8661, 0.6289, 0.404], ["Si", 0.0065, 0.256, 0.3622], ["Si", 0.2494, 0.0005, 0.36], ["Si", 0.9986, 0.7504, 0.3607], ["Si", 0.2498, 0.5004, 0.3642], ["Si", 0.4998, 0.2481, 0.3609], ["Si", 0.7481, 0.9987, 0.3626], ["Si", 0.4952, 0.746, 0.3612], ["Si", 0.7493, 0.4986, 0.3589], ["Si", 0.125, 0.125, 0.3156], ["Si", 0.375, 0.375, 0.3156], ["Si", 0.125, 0.625, 0.3156], ["Si", 0.375, 0.875, 0.3156], ["Si", 0.625, 0.125, 0.3156], ["Si", 0.875, 0.375, 0.3156], ["Si", 0.625, 0.625, 0.3156], ["Si", 0.875, 0.875, 0.3156], ["Si", 0.0, 0.0, 0.2705], ["Si", 0.25, 0.25, 0.2705], ["Si", 0.0, 0.5, 0.2705], ["Si", 0.25, 0.75, 0.2705], ["Si", 0.5, 0.0, 0.2705], ["Si", 0.75, 0.25, 0.2705], ["Si", 0.5, 0.5, 0.2705], ["Si", 0.75, 0.75, 0.2705], ["Si", 0.125, 0.375, 0.2254], ["Si", 0.375, 0.125, 0.2254], ["Si", 0.125, 0.875, 0.2254], ["Si", 0.375, 0.625, 0.2254], ["Si", 0.625, 0.375, 0.2254], ["Si", 0.875, 0.125, 0.2254], ["Si", 0.625, 0.875, 0.2254], ["Si", 0.875, 0.625, 0.2254], ["Si", 0.0, 0.25, 0.1804], ["Si", 0.25, 0.0, 0.1804], ["Si", 0.0, 0.75, 0.1804], ["Si", 0.25, 0.5, 0.1804], ["Si", 0.5, 0.25, 0.1804], ["Si", 0.75, 0.0, 0.1804], ["Si", 0.5, 0.75, 0.1804], ["Si", 0.75, 0.5, 0.1804], ["Si", 0.125, 0.125, 0.1353], ["Si", 0.375, 0.375, 0.1353], ["Si", 0.125, 0.625, 0.1353], ["Si", 0.375, 0.875, 0.1353], ["Si", 0.625, 0.125, 0.1353], ["Si", 0.875, 0.375, 0.1353], ["Si", 0.625, 0.625, 0.1353], ["Si", 0.875, 0.875, 0.1353], ["Si", 0.9972, 0.0033, 0.0882], ["Si", 0.2543, 0.2485, 0.0896], ["Si", 0.0045, 0.4962, 0.0908], ["Si", 0.2531, 0.7495, 0.0877], ["Si", 0.4979, 0.0009, 0.0876], ["Si", 0.751, 0.2481, 0.0894], ["Si", 0.495, 0.5056, 0.0904], ["Si", 0.747, 0.7541, 0.0922], ["Si", 0.1309, 0.3741, 0.0443], ["Si", 0.3809, 0.1335, 0.0401], ["Si", 0.1269, 0.8772, 0.0436], ["Si", 0.3813, 0.6306, 0.0392], ["Si", 0.6198, 0.3753, 0.0491], ["Si", 0.8767, 0.1341, 0.0396], ["Si", 0.6241, 0.8716, 0.0436], ["Si", 0.8783, 0.6289, 0.0513], ["Si", 0.0315, 0.2368, 0.995], ["Si", 0.2308, 0.0239, 1.0], ["Si", 0.975, 0.7681, 0.0038], ["Si", 0.2688, 0.483, 0.9987], ["Si", 0.488, 0.2884, 0.995], ["Si", 0.7625, 0.9844, 0.0], ["Si", 0.5436, 0.7212, 0.9927], ["Si", 0.7429, 0.5107, 0.0107], ["Y", 0.9942, 0.1353, 0.8925], ["Y", 0.2884, 0.9571, 0.7248], ["O", 0.9048, 0.7496, 0.7993], ["O", 0.9358, 0.8405, 0.662], ["O", 0.9751, 0.9701, 0.4999], ["O", 0.8076, 0.5869, 0.8971], ["O", 0.1961, 0.5349, 0.9552], ["O", 0.3528, 0.8852, 0.4702], ["O", 0.0092, 0.2943, 0.9455], ["O", 0.72, 0.8026, 0.8574], ["O", 0.3814, 0.4709, 0.5766], ["Y", 0.9641, 0.7717, 0.733], ["O", 0.919, 0.2942, 0.586], ["Y", 0.8639, 0.4449, 0.7244], ["O", 0.2865, 0.4662, 0.7129], ["O", 0.4737, 0.5618, 0.8833], ["Y", 0.0116, 0.1681, 0.7548], ["O", 0.4154, 0.1875, 0.5801], ["O", 0.1745, 0.1344, 0.5802], ["O", 0.2787, 0.409, 0.8574], ["O", 0.7801, 0.2625, 0.8906], ["O", 0.1875, 0.0927, 0.8657], ["Y", 0.2418, 0.6256, 0.5555], ["O", 0.8956, 0.4442, 0.7992], ["O", 0.6614, 0.4222, 0.8383], ["Y", 0.5982, 0.7541, 0.7369], ["O", 0.6966, 0.1092, 0.5747], ["Y", 0.821, 0.8115, 0.918], ["Zr", 0.2991, 0.6615, 0.7357], ["O", 0.7979, 0.2494, 0.7514], ["Zr", 0.3274, 0.9794, 0.8919], ["Zr", 0.1184, 0.4818, 0.675], ["Y", 0.6148, 0.1174, 0.8963], ["O", 0.7611, 0.7949, 0.494], ["O", 0.1446, 0.4459, 0.5497], ["Y", 0.464, 0.7795, 0.6244], ["O", 0.9692, 0.9745, 0.758], ["O", 0.1875, 0.7191, 0.4937], ["Y", 0.5239, 0.7616, 0.8686], ["Zr", 0.7889, 0.2835, 0.8227], ["O", 0.1678, 0.7867, 0.7127], ["O", 0.5376, 0.7708, 0.9429], ["O", 0.1713, 0.2767, 0.7853], ["O", 0.6935, 0.9206, 0.7567], ["O", 0.013, 0.3238, 0.6966], ["O", 0.741, 0.4349, 0.6671], ["Y", 0.4191, 0.4755, 0.651], ["O", 0.7853, 0.6442, 0.717], ["O", 0.5053, 0.9559, 0.878], ["O", 0.4993, 0.958, 0.5929], ["O", 0.8695, 0.8748, 0.991], ["Zr", 0.7972, 0.9443, 0.6401], ["O", 0.2991, 0.2582, 0.5017], ["Y", 0.4782, 0.0984, 0.6477], ["O", 0.7486, 0.1929, 0.4948], ["Zr", 0.2663, 0.3154, 0.5676], ["Zr", 0.2984, 0.2415, 0.8396], ["O", 0.8746, 0.3761, 0.4656], ["O", 0.3963, 0.8099, 0.7565], ["O", 0.7894, 0.6093, 0.5795], ["Y", 0.569, 0.2342, 0.5324], ["O", 0.376, 0.3849, 0.9824], ["O", 0.5258, 0.7387, 0.5546], ["O", 0.0553, 0.6913, 0.5778], ["Y", 0.6685, 0.4363, 0.9134], ["O", 0.1758, 0.1255, 0.7061], ["O", 0.5075, 0.0323, 0.5013], ["O", 0.6412, 0.6032, 0.986], ["O", 0.2896, 0.5882, 0.7971], ["O", 0.46, 0.2915, 0.6725], ["O", 0.675, 0.0853, 0.6703], ["O", 0.5741, 0.5885, 0.6255], ["O", 0.2747, 0.8223, 0.5827], ["O", 0.6664, 0.8034, 0.6548], ["O", 0.1203, 0.1168, 0.9813], ["O", 0.442, 0.0897, 0.7259], ["Y", 0.7485, 0.2637, 0.628], ["O", 0.4515, 0.6491, 0.6962], ["Y", 0.8341, 0.9363, 0.8141], ["O", 0.9127, 0.9595, 0.8839], ["O", 0.9605, 0.5457, 0.6482], ["Y", 0.1103, 0.4743, 0.8041], ["Y", 0.4726, 0.483, 0.8176], ["O", 0.5673, 0.2696, 0.9496], ["Y", 0.9568, 0.4909, 0.5718], ["O", 0.6461, 0.3614, 0.5778], ["Y", 0.327, 0.2673, 0.7285], ["Y", 0.3273, 0.0051, 0.5556], ["Y", 0.7831, 0.6132, 0.8258], ["Y", 0.5967, 0.5485, 0.5537], ["O", 0.4264, 0.2914, 0.7922], ["O", 0.6301, 0.6128, 0.4671], ["O", 0.8102, 0.4428, 0.9695], ["Y", 0.8848, 0.1134, 0.551], ["O", 0.5192, 0.4254, 0.4967], ["O", 0.2951, 0.9678, 0.9561], ["O", 0.959, 0.5749, 0.5003], ["O", 0.4149, 0.1637, 0.882], ["O", 0.9857, 0.7078, 0.9543], ["Zr", 0.7508, 0.6152, 0.6463], ["Y", 0.1351, 0.7904, 0.6354], ["Y", 0.2658, 0.6004, 0.8895], ["O", 0.6871, 0.1214, 0.8217], ["O", 0.0763, 0.5502, 0.8694], ["Y", 0.635, 0.9045, 0.5428], ["O", 0.0597, 0.5619, 0.7355], ["O", 0.3428, 0.9298, 0.6594], ["Y", 0.6376, 0.1059, 0.7471], ["O", 0.9502, 0.1843, 0.826], ["O", 0.1286, 0.1237, 0.4667], ["O", 0.3135, 0.7984, 0.8761], ["O", 0.2053, 0.3486, 0.6346], ["O", 0.9075, 0.0931, 0.6306], ["Y", 0.9438, 0.7741, 0.5264], ["O", 0.588, 0.646, 0.7985], ["Y", 0.0814, 0.1871, 0.6427], ["O", 0.8286, 0.9028, 0.5743], ["O", 0.7167, 0.0049, 0.9492], ["O", 0.2338, 0.6138, 0.6414], ["Y", 0.9826, 0.5103, 0.9312]]}, "definitions": "The barrier for holes is the channel's valence edge less the insulator's, and that for electrons is the insulator's conduction edge less the channel's. By our own rule, the glass's valence edge passes over one filled level for every 20 anions, which in oxides usually puts it 0.2 to 0.7 eV under the highest, and with nitrogen can put it further. Its conduction edge passes over up to as many empty levels that are spread over fewer than ten atoms.", "run_times": ["r²SCAN and HSE06 on the channel's crystal in our DFT code (8 atoms): 26 s on 16 vCPUs (Intel Xeon).", "melt, quench and vibrations of the glass with PET-MAD, 6 runs (104 atoms): 812 to 2,100 s each on 4 vCPUs (AMD EPYC, Intel Xeon).", "r²SCAN relaxation of the glass in our DFT code, 6 runs (104 atoms): 89 to 534 s each on 16 vCPUs (AMD EPYC).", "levels of the glass in our DFT code, once with HSE06 and twice with dielectric-dependent PBE0, 6 runs (104 atoms): 220 to 393 s each on 16 vCPUs (AMD EPYC).", "melt and quench of the insulator on the channel with PET-MAD, 10 runs (208 atoms): 430 to 1,037 s each on 16 vCPUs (AMD EPYC, Intel Xeon).", "r²SCAN relaxation of the stack in our DFT code, 10 runs (208 atoms): 125 to 345 s each on 16 vCPUs (Intel Xeon)."]}